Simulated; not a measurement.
{"formula": "P2O5", "space_group": "Pnma", "property": "point defect", "of": {"defect": "interstitial Li"}, "method": {"name": "HSE06 supercell at one k-point, with the atoms held where r²SCAN+rVV10 left them after a search in PBEsol, and corrected for its size", "program": "VASP 6.6.1, with our DFT code for the band gap and the permittivities, and pydefect 0.10.1 for the correction"}, "notes": ["Charges from +1 to −1 were calculated, in a supercell of 112 atoms whose images lie 11.5 Å apart. There, at one mean-value k-point, away from Γ, VASP relaxed nine defect structures with PBEsol, and then, with r²SCAN+rVV10, the best at each charge that the defect held. A relaxation stops, often at its first step in the second functional, once it is predicted to gain under 4 meV more in the first or 8 meV in the second, and that gain is counted. One that runs out of steps may have up to 50 meV left. The size correction (after Kumagai and Oba) uses a static permittivity of 4.0 to 7.3 by axis.", "Only its likeliest places were calculated, so a lower one may have been missed. Only the nearest neighbours are listed, so longer bonds may be left out.", "The remaining notes are on the crystal's structure and ground state.", "The gap in r²SCAN+rVV10 is typically 20 to 30% too narrow, by our tests."], "caution": "Some of these results are doubtful; see the notes after them.", "structure": {"cell": {"a": 9.1, "b": 4.899, "c": 7.108}, "sites": [["P", "4c", 0.0943, 0.25, 0.1581], ["P", "4c", 0.2619, 0.25, 0.7972], ["O", "4c", 0.1425, 0.25, 0.6635], ["O", "4c", 0.2257, 0.25, 0.0146], ["O", "4c", 0.4443, 0.25, 0.4133], ["O", "8d", 0.1299, 0.0017, 0.2905]], "relaxed_in": "r²SCAN+rVV10", "starting_structure": "a measured one from the Crystallography Open Database"}, "values": {"host_band_gap_eV": 7.43, "stable_charges": null, "transition_levels": null}, "ground_state": {"method": "r²SCAN+rVV10", "program": "our DFT code", "energy_above_hull_meV_per_atom": 0, "magnetic_order": "none"}, "notes_on_the_results": {"notes": ["VASP then ran HSE06 on three of the defect's structures and on the perfect cell, with the atoms held. Those are the states that were stable in r²SCAN or might become so, and the hybrid hasn't tested any other charge. The valence-band top is the perfect cell's highest level, moved by r²SCAN's step from its k-point to the true top, and the gap of 7.4 eV is HSE06's by our DFT code.", "The study in r²SCAN has these doubts. At a charge of 0 the electron is loosely trapped. In our tests such ones came out up to 1.1 eV deeper than in HSE06, so that charge's energy and levels aren't settled. A charge more negative than 0 would be unusual for this defect, and isn't counted. Whether a charge more negative than 0 is stable isn't known, since that turns on an energy that this method can't give. The hybrid ran only on its structures, so a level beside a charge of −1 isn't settled here either.", "As the Fermi level rises through the gap, the defect's charge seems to go from +1 to −1. (+1/−1) isn't settled, and came out 5.75 eV above the valence-band top and 1.69 eV below the conduction-band bottom. It takes more than one electron at once (negative U), and there the charge 0 lies 0.18 eV higher.", "Counting from the valence-band top, the study from r²SCAN+rVV10's energies, in the same gap, has (+1/0) at 4.82 eV; (0/−1) unsettled at 6.58 eV. That study's energy at a charge of 0 isn't plain r²SCAN's, whose self-interaction tends to spread a carrier. The trapped electron's energy is taken from its orbital, as calculated in the same structure without that carrier. Not all of that study's levels are settled.", "At a charge of +1, it has 4 O at 1.99 to 2.02 Å. At a charge of −1, it has 4 O at 1.75 to 2.12 Å, and 3 O atoms have moved 1.0 to 1.4 Å off their sites.", "With self-interaction taken out, the study in r²SCAN traps an electron 2.61 eV from the conduction-band bottom, at a charge of 0. Methods can differ by half an eV or more on such a carrier, even on one structure.", "At a charge of −1 the defect has more electrons than its kind usually holds. The extra electrons may be trapped on the host's atoms beside it, and no run shows whether they would be lower if trapped far away.", "HSE06 often makes so wide a gap too narrow, by a few tenths of an eV or, in the widest, by over 2 eV, so levels may lie further from one edge or both than is given, and one just inside the true gap may be missed."], "on_the_method": {"known_error": "This sort of defect wasn't checked systematically, but donors' levels deeper than 0.1 eV were 0.3 eV from measured ones on average, and anion vacancies' 0.5 eV."}}, "run_times": {"this_property": ["Our DFT code, r²SCAN single point, 2 runs (28 atoms): 11 s (36 k-points) and 23 s (120 k-points) on 4 vCPUs (Intel Xeon 6975P-C).", "Our DFT code, r²SCAN single point with band energies, 3 runs (28 atoms): from 11 s (72 k-points, bands at 4 k-points) to 34 s (36 k-points, bands at 65 k-points) on 4 vCPUs, summing to 62 s.", "Our DFT code, HSE06 single point with band energies (28 atoms, 16 k-points, bands at 2 k-points): 65 s on 16 vCPUs (AMD EPYC).", "Our DFT code, r²SCAN DFPT Γ-point phonons, permittivity and Born charges with their ground state (28 atoms, 36 k-points, further k-points of its own for the field's response): 40 s on 16 vCPUs (AMD EPYC).", "pydefect, finite-size charge corrections, 18 runs: 2 to 4 s each on 4 vCPUs (AMD EPYC), summing to 48 s.", "Its runs, timed or not, include those on the perfect crystal, and the semilocal search for the defect's structures."]}}